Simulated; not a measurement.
{"formula": "MnFe2(PO4)3", "space_group": "C2/c", "property": "effective masses", "method": {"name": "r²SCAN+U without spin–orbit coupling or phonons, as the bare bands' conductivity masses, averaged over each edge's carriers at 300 K", "program": "The DFT code and BoltzTraP2 26.3.1"}, "notes": ["A carrier's mass is the harmonic mean over directions.", "The distance to the next band is the least at one k-point, among the states within 0.1 eV of the edge.", "The masses are averaged over magnetic domains.", "A density-of-states mass is that of one band with both spins which would hold as many carriers.", "The moments are held in their order, which a real crystal may have lost at 300 K. Another order, even of nearly the same energy, can halve or double a heavy mass.", "Values are capped at 50 mₑ. A heavier mass is only rough, and the interpolation's noise can make it far too light.", "These masses can depend strongly on the U, and with the same U two codes differed by a quarter in one of our tests. Real carriers in such a crystal may hop as small polarons, which are left out.", "Coordinates of k are in the reciprocal axes of the conventional cell.", "The remaining notes are on the crystal's structure and ground state.", "In our tests on oxides, the gap in r²SCAN with a U missed measured ones by 0.5 eV on average, and was about as often too wide as too narrow.", "r²SCAN+U can choose the wrong magnetic order, or give one to a crystal that really has none.", "With a U, an order of the d orbitals can distort a crystal far more than it really does."], "caution": "Some of these results are doubtful; see the notes after them.", "structure": {"cell": {"a": 14.056, "b": 8.585, "c": 8.668, "beta": 124.9}, "sites": [["Mn", "4c", 0.25, 0.25, 0], ["Fe", "8f", 0.1108, 0.2483, 0.1615], ["P", "4e", 0, 0.5459, 0.25], ["P", "8f", 0.1525, 0.092, 0.5342], ["O", "8f", 0.0287, 0.1318, 0.4609], ["O", "8f", 0.0568, 0.4477, 0.1793], ["O", "8f", 0.0965, 0.3467, 0.9091], ["O", "8f", 0.1762, 0.0892, 0.0602], ["O", "8f", 0.1809, 0.1375, 0.3961], ["O", "8f", 0.2299, 0.1651, 0.7311]], "relaxed_in": "r²SCAN+U (U = 1.7 eV on Mn and 2.5 eV on Fe)", "starting_structure": "a calculated one from the Alexandria database"}, "values": {"electron_mass_mₑ": 17, "electron_masses_by_direction_mₑ": {"along b": 9.6, "at 3° from a": 16, "at 3° from the normal to the ab plane": "over 50"}, "electron_density_of_states_mass_mₑ": 7.8, "effective_density_of_conduction_states_at_300_K_per_cm3": 5.4e+20, "conduction_bottom_at": "zone-boundary point k = (0.5, 0.5, 0)", "distance_to_the_next_conduction_band_of_its_spin_eV": 0.01, "distance_to_the_conduction_bottom_of_the_other_spin_eV": 1.71, "hole_mass_mₑ": 4.6, "hole_masses_by_direction_mₑ": {"at 2° from c": 3.1, "at 2° from the normal to the bc plane": 4.3, "along b": 10}, "hole_density_of_states_mass_mₑ": 2.6, "effective_density_of_valence_states_at_300_K_per_cm3": 1e+20, "valence_top_at": "zone-boundary point k = (0.5, 0.5, −0.5)", "distance_to_the_next_valence_band_of_its_spin_eV": 0.09, "distance_to_the_valence_top_of_the_other_spin_eV": 0.17}, "ground_state": {"method": "r²SCAN+U", "program": "dft", "energy_above_hull_meV_per_atom": 50, "magnetic_order": "ferrimagnetic", "kind_of_order_is_decided_in_this_method": false}, "notes_on_the_results": {"notes": ["The conduction band comes within 0.02 eV of its bottom at the zone-boundary point k = (0.5, 0.5, −0.5) too.", "Electrons, whose edge lies at the zone-boundary point k = (0.5, 0.5, 0): 9.58 mₑ along b, 15.5 at 3° from a and 190 at 3° from the normal to the ab plane, with a harmonic mean of 17.2. Their band comes within 0.02 eV of that edge at the zone-boundary point k = (0.5, 0.5, −0.5), where the gap counts as direct. Their density-of-states mass, that of one band with both spins which would hold as many carriers as all their valleys do, is 7.76 mₑ. At the edge's own wavevector, the next band of its spin lies 0.06 eV higher. Among the states within 0.1 eV of the edge, that vertical distance falls to about 0.01 eV. The other spin's edge lies about 1.71 eV higher.", "The gap of these bands, 0.91 eV, is well under HSE06's, 2.25, but HSE06 can overstate the gaps of such compounds, so either may be the nearer.", "The remaining notes are on the crystal's structure and ground state.", "The crystal's relaxation began in space group R-3c with 36 atoms in the primitive cell, and didn't keep that symmetry.", "The magnetic order is undecided, since the states that were compared may fill their orbitals differently.", "Against the structure on which the magnetic orders were first compared, the lowest one's relaxation strains the crystal by up to 4.6% and shifts atoms by up to 0.35 Å."], "on_the_method": {"known_error": "We have no test on magnets or on bands as narrow as its electrons' and holes', whose masses depend strongly on the functional and the U, and whose real carriers often hop as small polarons."}}, "run_times": {"this_property": ["r²SCAN+U single point with band energies, 7 runs (36 atoms, 5×5×5 k-mesh, spin-polarised): from 1.9 min (bands at 14 k-points) to 5.9 min (bands at 282 k-points) on 16 vCPUs (AMD EPYC), summing to 25 min.", "BoltzTraP2, band interpolation and Boltzmann transport (36 atoms, 14 bands, 327 irreducible k-points): 7 s on 4 vCPUs (Intel Xeon).", "Together these used 6.6 vCPU-hours."]}}